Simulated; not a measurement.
{"formula": "BaAc2TiN4", "space_group": "Cmcm", "property": "orbital make-up of the electronic states", "method": {"name": "r²SCAN, with Löwdin's projections of the states", "program": "our DFT code", "known_error": "In our tests on 61 crystals, our DFT code and VASP agreed within 0.05 eV on a centre and 1 point on a share nine times in ten, but another choice of orbitals often changes a share by 10 to 60% of itself, and typically moves a centre by 0.1 eV, or by 0.3 for an early metal's d and 0.7 for a metal's p."}, "notes": ["Our DFT code projects the states on free atoms' orbitals, made orthogonal by Löwdin's method, and our own script averages over energy, so counts and shares are approximate.", "A shell's centre is the mean energy of the middle 80% of its filled states, over all its element's atoms, and its marks are the means around their 10% and 90% points. Its count includes its share of the bonds, so a formally empty shell has one too.", "What a shell has below the lowest energy that is counted, as in the 2s bands of N, O and F, is left out, so its count can be short.", "Energies are from the valence-band top, and states are counted down to −12 eV, or −17 for Ba 5p. A shell may have gaps between its marks, so its centre is a mean and needn't be a level. Weight in a distant band can pull a mark far out, and the centre too.", "The shares of the highest filled and the lowest empty state are means over any states that are degenerate with them. Those within 0.3 eV can differ, since a flatter band nearby can outweigh that state.", "The rest of the states lies in shells that aren't named, such as most elements' outer s, or in no orbital, as between the atoms. Most metals' empty p shells aren't projected on, so their neighbours' counts and shares take in part of that weight.", "The empty d shell of Ba is projected on for the shares, and not for the counts.", "The d shells of Ba and Ac are wide enough to take in part of the neighbours' states, so their weight in the filled states can be too high.", "The f shell of Ac is empty in the free atom, so its count is mixed in from other states, and its weight in the filled states depends much on the projection.", "r²SCAN puts the empty f levels of Ac too low, so their share of the lowest empty states can be too high.", "These states are calculated without spin–orbit coupling, which would split Ba 5p.", "The remaining notes are on the crystal's structure and ground state.", "The gap in r²SCAN is typically 20 to 30% too narrow, by our tests.", "With spin–orbit coupling a gap in r²SCAN is usually too narrow, so it needn't be nearer the real one than the gap without."], "values": {"filled_shells": {"Ba 5p": {"electrons_per_atom": 5.9, "centre_eV": -12.93, "lower_mark_eV": -13.6, "upper_mark_eV": -12.1}, "Ac 6d": {"electrons_per_atom": 1.5, "centre_eV": -1.92, "lower_mark_eV": -6.1, "upper_mark_eV": -0.7}, "Ac 5f": {"electrons_per_atom": 0.4, "centre_eV": -1.93, "lower_mark_eV": -8.6, "upper_mark_eV": -0.5}, "Ti 3d": {"electrons_per_atom": 2.4, "centre_eV": -2.29, "lower_mark_eV": -4.2, "upper_mark_eV": -1.2}, "N 2p": {"electrons_per_atom": 4.1, "centre_eV": -1.67, "lower_mark_eV": -2.8, "upper_mark_eV": -0.5}}, "shares_within_0.3_eV_of_the_valence_band_top_percent": {"N 2p": 74, "Ac 6d": 7, "Ba 5d": 3, "Ti 3d": 3, "Ac 5f": 3, "the rest": 10}, "shares_within_0.3_eV_of_the_conduction_band_bottom_percent": {"Ac 6d": 59, "Ba 5d": 17, "Ti 3d": 12, "N 2p": 6, "Ac 5f": 3, "the rest": 3}, "shares_of_the_highest_filled_state_percent": {"N 2p": 77, "Ac 6d": 6, "Ba 5d": 5, "Ac 5f": 3, "Ti 3d": 2, "the rest": 9}, "shares_of_the_lowest_empty_state_percent": {"Ac 6d": 65, "Ba 5d": 27, "N 2p": 2, "Ac 5f": 2, "Ti 3d": 1, "the rest": 3}}, "structure": {"cell": {"a": 3.765, "b": 13.101, "c": 12.866}, "sites": [["Ba", "4c", 0, 0.1065, 0.25], ["Ac", "8f", 0, 0.3704, 0.0407], ["Ti", "4c", 0, 0.8227, 0.25], ["N", "4a", 0, 0, 0], ["N", "4c", 0, 0.3901, 0.25], ["N", "8f", 0, 0.2613, 0.6325]], "relaxed_in": "r²SCAN", "starting_structure": "a calculated one from the Alexandria database"}, "ground_state": {"method": "r²SCAN", "program": "our DFT code", "energy_above_hull_meV_per_atom": 50, "magnetic_order": "none"}, "notes_on_the_results": {"notes": ["The highest energy at which Ba 5p holds most of the states is −12.55 eV, with no empty range between that and the next filled states."]}, "run_times": {"this_property": ["Our DFT code, r²SCAN single point with density of states, 2 runs (16 atoms, 147 k-points, 1,125-point k-mesh for the density of states): 44 s to 2.0 min each on 16 vCPUs.", "Of these, the runs added for the analysis of the shells (methods run: r²SCAN) used 33 vCPU-minutes.", "Of these, the runs added for the analysis of the band edges (methods run: r²SCAN) used 12 vCPU-minutes.", "A calculation may also rest on runs that weren't added for it."]}}